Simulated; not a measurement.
{"formula": "Bi2(SeO4)(TeO3)2", "space_group": "C2/c", "property": "large polarons", "method": {"name": "r²SCAN, by Fröhlich's model and Feynman's solution of it, from the band masses, the Born charges and the vibrations at Γ", "program": "dft", "known_error": "In our tests on six simple semiconductors and halides, the electrons' coupling lay within 20% of the value that follows from measurements in five (listed by Devreese, arXiv:cond-mat/0004497) and was half of it in CuCl (whose measured phonon we took from memory), and holes, edges of d or f bands and compounds of Pb, Bi or Po weren't tested."}, "notes": ["Spin–orbit coupling is left out. Where an edge is made of the levels of Bi or Te or Se, other than s levels, it can change that carrier's mass severalfold, and the other values change with the mass.", "Masses are in electron masses, at the polar phonons' energy from each band edge, and α is the Fröhlich coupling. The model leaves out short-range forces, which can trap a carrier whatever its α.", "Here k is in the reciprocal vectors of the cell that is given.", "The remaining notes are on the crystal's structure and ground state.", "With spin–orbit coupling a gap in r²SCAN is usually too narrow, so it needn't be nearer the real one than the gap without."], "caution": "The crystal's structure or ground state is in some doubt; see the notes after the results.", "structure": {"cell": {"a": 16.073, "b": 7.671, "c": 8.178, "beta": 112.18}, "sites": [["Bi", "8f", 0.184, 0.1519, 0.1485], ["Te", "8f", 0.1165, 0.4293, 0.4641], ["Se", "4e", 0, 0.9019, 0.25], ["O", "8f", 0.0146, 0.2195, 0.9253], ["O", "8f", 0.0916, 0.0226, 0.309], ["O", "8f", 0.1302, 0.3753, 0.2495], ["O", "8f", 0.1954, 0.2711, 0.6201], ["O", "8f", 0.2012, 0.3857, 0.0039]], "relaxed_in": "r²SCAN", "starting_structure": "a measured one from the Crystallography Open Database"}, "values": {"electron_frohlich_coupling": 4.67, "electron_polaron_binding_meV": 200, "electron_polaron_mass_m_e": 6.3, "hole_frohlich_coupling": null, "hole_polaron_binding_meV": null, "hole_polaron_mass_m_e": null, "mean_longitudinal_polar_phonon_meV": 40}, "ground_state": {"method": "r²SCAN", "program": "dft", "energy_above_hull_meV_per_atom": 21, "magnetic_order": "none"}, "notes_on_the_results": {"notes": ["ε∞ is 4.28 and ε₀ is 17.1, and 1/ε∞ − 1/ε₀, as a mean over directions, is 0.175. The longitudinal polar modes that screen most lie between 14 and 107 meV. One mean stands for them only roughly.", "Electrons, at a point near k = (1, 0.34, 0): the conductivity mass is 1.7, and α uses ⟨√m⟩² = 1.8. Summed over the polar modes, α is 4.67, and with a mean phonon of 40 meV the length √(ħ/2mω) is 7.3 Å. The polaron is bound by 200 meV, and its mass is 6.3. With the band's anisotropy, the coupling adds to the polaron's mass, to first order, as α = 5.23 would in a round band. By direction and band, the masses run from about 0.91 to 3.0 or more, so one mass stands for them only roughly.", "Holes, at Γ: the conductivity mass is 5.4, and α uses ⟨√m⟩² = 5.0, over 2 bands. Summed over the polar modes, α is 7.74, and with a mean phonon of 40 meV the length √(ħ/2mω) is 4.4 Å. The polaron is bound by 372 meV, and its mass is 240. With the band's anisotropy, the coupling adds to the polaron's mass, to first order, as α = 10.66 would in a round band. The bands' mixing, which is left out, would make the polaron heavier. By direction and band, the masses run from about 1.3 to 26 or more, so one mass stands for them only roughly. The polaron's binding and mass are unsure, since so strongly coupled a carrier may well trap itself and hop, which a large polaron's model doesn't describe. Many carriers would lie further from the edge than the band was followed, so the conductivity mass and the polaron's mass are rough. None of these numbers for the holes counts as a value, since in some directions their band turns back short of the energy at which its mass is fitted, so that the fitted masses jump from one direction to the next, and since in r²SCAN another valley at a point near k = (0.27, 0, 0.35), or a flat stretch of the band, lies within 0.05 eV of their edge, and the model leaves that out.", "Each band within 0.12 eV of an edge is calculated out to 0.4 Å⁻¹ from it, and interpolated smoothly between the calculated directions. The conductivity mass is from the carriers' mean squared speed in those bands, by Boltzmann's weights. Their kT is set to two fifths of the phonons' energy, so that a parabolic band's current would be carried at that energy.", "For the coupling and the range of masses, a band is taken as a parabola in each direction, which understates α and the polaron's mass where it flattens further out. Where it doesn't reach the phonons' energy, the parabola is fitted where it comes nearest to that, and is rough. In the coupling, a split-off band counts by its Boltzmann factor at 300 K, or is left out if it's over 0.04 eV away and flat in some direction. A polaron's mass is the conductivity mass times the factor that Feynman's whole solution gives for the ellipsoid that best fits its band.", "The remaining notes are on the crystal's structure and ground state.", "The ground state's band edges weren't searched for again with spin–orbit coupling, so its gap with that may be too wide.", "Without spin–orbit coupling, a wide gap in r²SCAN of an oxide of Bi is typically within about 10% of the measured edge of absorption."]}, "run_times": {"this_property": ["r²SCAN DFPT Γ-point phonons, permittivity and Born charges with their ground state (30 atoms, 3×3×3 k-mesh, further k-points of its own for the field's response): 2.5 min on 16 vCPUs (AMD EPYC).", "r²SCAN DFPT Γ-point phonons with their ground state (30 atoms, 100 k-points): 2.3 min on 16 vCPUs (AMD EPYC).", "r²SCAN single point with band energies, 4 runs (30 atoms, 3×3×3 k-mesh): from 7 s (bands at 11 k-points) to 45 s (bands at 197 k-points) on 16 vCPUs (AMD EPYC), summing to 88 s.", "r²SCAN single point with band energies (30 atoms, 3×3×3 k-mesh, bands at 1 k-point): 17 s on 4 vCPUs (AMD EPYC).", "Together these used 1.7 vCPU-hours."]}}